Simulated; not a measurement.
{"formula": "BaAc2Tl3", "space_group": "P4/mmm", "property": "electric field gradients and quadrupole couplings", "method": {"name": "r²SCAN", "program": "dft", "known_error": "In our tests on 74 crystals, 83 quadrupole couplings of various elements lay typically 10% from the measured ones, and within 25% four times in five, though small ones can be far off."}, "notes": ["The gradients are for atoms at rest. Vzz is the tensor's principal value of largest size. A coupling is the size of eQVzz/h, for the isotope's tabulated quadrupole moment Q (Stone, IAEA, INDC(NDS)-0833, 2021). A site's number counts its element's sites in the structure's order.", "Spin–orbit coupling is left out, which can move the gradients at and beside Tl. In our tests it moved some heavy elements' by next to nothing, and Bi's in Bi₂Se₃ by over half."], "structure": {"cell": {"a": 4.175, "c": 12.541}, "sites": [["Ba", "1a", 0, 0, 0], ["Ac", "2g", 0, 0, 0.3362], ["Tl", "1d", 0.5, 0.5, 0.5], ["Tl", "2h", 0.5, 0.5, 0.1825]], "relaxed_in": "r²SCAN", "starting_structure": "a calculated one from the Open Quantum Materials Database"}, "values": {"sites": {"Ba": {"Vzz_1e21_V_per_m2": -3.28, "asymmetry": 0.0, "Vzz_axis": "along c", "isotope": "137Ba", "quadrupole_coupling_size_MHz": 18.7, "highest_NQR_line_MHz": 9.36}, "Ac": {"Vzz_1e21_V_per_m2": 5.53, "asymmetry": 0.0}, "Tl1": {"Vzz_1e21_V_per_m2": 8.77, "asymmetry": 0.0}, "Tl2": {"Vzz_1e21_V_per_m2": null}}}, "ground_state": {"method": "r²SCAN", "program": "dft", "energy_above_hull_meV_per_atom": 23, "magnetic_order": "none"}, "notes_on_the_results": {"notes": ["In 10²¹ V/m², Vzz comes out as −1.21 (asymmetry 0.00) at Tl2. That isn't given as a value, since it changes much with the k-points.", "At Ac and Tl1, a coarser mesh of k-points may change the gradient by up to a quarter, or by 0.04 × 10²¹ V/m² where it is small.", "We haven't compared a gradient at Ac and Tl1 with measurement, so the known error doesn't cover it."]}, "run_times": {"this_property": ["r²SCAN single point with electric field gradients (6 atoms, 1,800 k-points): 15 s on 16 vCPUs (Intel Xeon).", "r²SCAN single point with electric field gradients (6 atoms, 864 k-points): 12 s on 4 vCPUs (AMD EPYC).", "Together these used 4.8 vCPU-minutes."]}}